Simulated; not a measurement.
{"step": "Ir(chd)* + O* → Ir(cyclo[CH2CHCHCHCHCH])* + OH*", "abbreviations": {"chd": "1,3-cyclohexadiene, C6H8"}, "face": "Ir(111)", "about": "Part of a network of reactions for the thermal atomic layer deposition of Ir on itself. The slab was cut from the crystal at rev-vdW-DF2's lattice (a = 3.859 Å), and is 11.1 Å thick, with its lowest 67% of atoms held. In rev-vdW-DF2's tests of this slab with Cl, CO and an adatom, a finer k-mesh than the energies' moved an energy of adsorption by up to 0.02 eV (1.0%), a wider cell (where the site was the same) by 0.05 eV (2.3%), and more held layers by 0.06 eV (2.9%), where the percentages are of those energies' mean size.", "method": "Plane-wave PAW DFT in our DFT code. rev-vdW-DF2 made the structures and vibrations, from starts that learned potentials proposed, and r²SCAN+rVV10, optB88-vdW and RPBE are single points on those structures. optB88-vdW is close kin to rev-vdW-DF2, so their agreement shows little, and RPBE has no dispersion, so it binds large fragments too weakly. A star marks what is adsorbed. Each fragment is alone in its cell on a clean face, where a film that grows is crowded and rough. Energies are electronic, with no zero-point energy unless they say so. The slab is Ir96, with its lowest 64 atoms held, in a cell of 1.03 nm² by 30 Å, with a dipole correction. Its k-mesh is 2×2 shifted for structures and 3×3 shifted for energies, which are extrapolated from a Gaussian smearing of 0.2 eV. Each energy had a search for lower electronic states. rev-vdW-DF2's also tested for a magnet, and the other methods have spin only where it found one. Wavenumbers are with the slab held still, so by the reduced mass the stretch of a bond to one of its atoms is too low, by up to about half where that atom is much the lighter. Reactants and products are each at their lowest found, and apart, from runs that aren't among those timed here. Atoms count as bonded within 1.22 times the sum of their covalent radii plus 0.1 Å, and hollows of different stacking aren't told apart.", "search": "The learned potential PET-MAD began 18 scans and 40 guesses with the bonds half made, and refined the lowest, which it also tried at 24 other places. DFT tried 2 of the lowest paths, and a lower one may exist. Moves between sites and conformers are taken to be faster than the step. One calculator jumped between all these structures, which is the likely cause of any warning on its trajectory's energy.", "known_errors": ["Against 15 barriers of small molecules on Ru, Rh, Ir and NiAl, derived from measurements (three are those of functionals that match molecular beams, one of them RPBE), the mean absolute error was 0.41 eV (46% of the mean size) in rev-vdW-DF2, 0.50 (55%) in r²SCAN+rVV10, 0.35 (39%) in optB88-vdW and 0.16 (18%) in RPBE. On average rev-vdW-DF2 put the 7 from the gas 0.56 eV (77%) too low, the 5 splittings on the surface 0.29 eV (31%) too low and the 3 recombinations 0.28 eV (22%) too high. In rev-vdW-DF2, 29 differences between them of over 0.2 eV (0.87 on average) were 58% off, and 86% had the right sign. So rev-vdW-DF2 missed our pass mark (0.2 eV and 25%, with differences under 50% off and 85% right in sign). RPBE met it. Trends between faces are barely tested. No measured case had a halogen, a precursor or a large ligand, or was on Mo or a silicide.", "In all 26 whole reactions that were checked against tabulated enthalpies (of metal halides, carbonyls and RuO₄), all four methods put the way from the gaseous precursor to the film too far uphill, by a mean 1.6 to 1.9 eV a molecule (47% to 57% of the mean size). Their spread doesn't show this error, and how it's shared among the steps is unknown.", "A random 162 steps were searched again on PET-MAD alone, about three times as hard and from another seed. In rev-vdW-DF2 its top was over 0.1 eV lower (about 14% of a typical barrier) in 24, and that much higher in 11. Only 10 of the lower ones were converged saddles that lead to the products, and those were at most 0.5 eV lower.", "As a test of the program alone, VASP made r²SCAN+rVV10 single points on the same structures for 1099 steps of smaller fragments without spin. Its barriers differed from our DFT code's by a mean 0.004 eV (0.6% of their mean size), and by at most 0.03."], "outcome": "The top is a saddle that was converged on DFT's forces, with a negative curvature along its mode. DFT relaxations from its two sides gave the structures before and after it. Those could stop at 0.05 eV/Å, so either may be a shelf and no true minimum.", "top_above_the_reactants_eV": {"rev-vdW-DF2": 1.16, "r²SCAN+rVV10": 1.22, "optB88-vdW": 1.17, "RPBE": 1.38, "range": "0.22 eV, 18% of their mean size (0.06 eV without RPBE)"}, "reaction_energy_eV": {"rev-vdW-DF2": 0.17, "r²SCAN+rVV10": 0.15, "optB88-vdW": 0.21, "RPBE": 0.24, "range": "0.09 eV, 47% of their mean size (0.06 eV without RPBE)", "signs": "agree"}, "rates": {"about": "By transition-state theory, at kT/h over the highest in free energy of the top and the two sides, with no tunnelling, diffusion or count of equivalent paths. Where two fragments meet, a constant is per site, and is to be multiplied by both coverages. The adsorbate's atoms vibrate harmonically on a rigid slab, with imaginary modes and those under 50 cm⁻¹ raised to that, which understates the entropy of what is loosely bound.", "°C": [200, 300, 400], "forward": {"rev-vdW-DF2_zero_point_change_to_the_top_eV": -0.18, "rev-vdW-DF2_prefactor_over_the_top_at_300_°C_per_s": "3.3e+12", "log10_rate_constant_per_s": {"rev-vdW-DF2": [2.1, 4.0, 5.3], "r²SCAN+rVV10": [1.4, 3.4, 4.8], "optB88-vdW": [2.0, 3.9, 5.2], "RPBE": [-0.3, 2.0, 3.6], "range": [2.4, 2.0, 1.7], "range_without_RPBE": [0.7, 0.6, 0.5]}}, "backward": {"rev-vdW-DF2_zero_point_change_to_the_top_eV": -0.17, "rev-vdW-DF2_prefactor_over_the_top_at_300_°C_per_s": "3.0e+12", "log10_rate_constant_per_s": {"rev-vdW-DF2": [3.8, 5.3, 6.4], "r²SCAN+rVV10": [2.8, 4.5, 5.7], "optB88-vdW": [4.0, 5.5, 6.6], "RPBE": [2.2, 4.0, 5.3], "range": [1.8, 1.5, 1.3], "range_without_RPBE": [1.2, 1.0, 0.9]}}}, "in_rev-vdW-DF2": {"apart": {"Ir(chd)*": "Ir to 3 Ir", "O*": "O to 3 Ir", "Ir(cyclo[CH2CHCHCHCHCH])*": "Ir to 3 Ir", "OH*": "O to 2 Ir"}, "along_the_path": {"before": {"eV_against_the_top_on_the_structures_mesh": -1.02, "parting_C8–H10_Å": 1.1, "forming_H10–O16_Å": 2.28, "bonded": "Ir to 3 Ir; O to 3 Ir"}, "top": {"eV_against_the_top_on_the_structures_mesh": 0.0, "parting_C8–H10_Å": 1.4, "forming_H10–O16_Å": 1.21, "bonded": "Ir to 3 Ir; O to 3 Ir"}, "after": {"eV_against_the_top_on_the_structures_mesh": -0.85, "parting_C8–H10_Å": 2.73, "forming_H10–O16_Å": 0.98, "bonded": "Ir to 3 Ir; O to 2 Ir"}}, "at_the_top": {"bonds_to_the_slab_Å": {"Ir1–Ir(s)": [2.46, 2.58, 2.59], "O16–Ir(s)": [2.08, 2.11, 2.35]}, "own_bonds_Å": {"Ir1–C2": 2.1, "Ir1–C4": 2.21, "C2–C4": 1.44, "C4–C6": 1.43, "C6–C8": 1.41, "C8–H10": 1.4, "C8–C11": 1.51, "Ir1–C14": 2.18, "C2–C14": 1.43, "C11–C14": 1.51, "H10–O16": 1.21}, "bader_charge_e": -0.35, "bader_charges_e": {"Ir1": 0.18, "C2": -0.1, "C4": -0.1, "C6": -0.02, "C8": -0.12, "C11": 0.05, "C14": -0.07, "O16": -0.89}, "work_function_eV": {"clean": 5.75, "with_it": 4.28}, "d_band_centre_of_the_bonded_atoms_when_clean_eV": -2.13, "largest_move_of_a_slab_atom_Å": 0.12, "wavenumbers_cm-1": "1323i 43 57 79 87 110 135 178 225 280 317 351 363 433 526 542 552 604 742 816 825 848 869 917 933 963 973 975 1066 1096 1129 1152 1166 1220 1282 1302 1369 1396 1406 1411 1487 2875 2912 2986 3049 3061 3084 3098", "structure_Å": "Ir1 0.00 0.00 1.97; C2 -0.41 0.07 4.03; H3 -1.16 -0.64 4.39; C4 0.99 -0.29 3.93; H5 1.32 -1.31 4.14; C6 1.97 0.74 3.77; H7 3.01 0.42 3.70; C8 1.68 2.12 3.72; H9 2.41 2.77 4.22; H10 2.19 2.58 2.51; C11 0.22 2.54 3.76; H12 0.03 3.33 3.02; H13 -0.02 2.99 4.75; C14 -0.71 1.37 3.52; H15 -1.76 1.63 3.39; O16 2.63 3.06 1.50; Ir(s) -1.37 -0.77 0.08; Ir(s) 1.52 -0.80 0.04; Ir(s) 0.03 1.66 0.00; Ir(s) 4.20 4.00 0.01; Ir(s) 2.81 1.60 0.02; Ir(s) 1.40 4.00 0.05"}}, "run_times": ["a search for a fragment's poses with the learned potential PET-MAD (111 atoms): 308 s on 16 vCPUs (AMD EPYC).", "a search for a step's saddles with the learned potential PET-MAD (112 atoms): 2,276 s on 16 vCPUs (AMD EPYC).", "rev-vdW-DF2 search for a saddle and its ends in our DFT code, with the learned potential PET-MAD choosing the steps (112 atoms): 1,118 s on 16 vCPUs (AMD EPYC).", "rev-vdW-DF2 relaxation of a slab in our DFT code (96 atoms): 58 s on 16 vCPUs (AMD EPYC).", "rev-vdW-DF2 single point on a slab in our DFT code, with a search for lower electronic states, 3 runs (96 to 112 atoms): 37 to 456 s each on 16 vCPUs (AMD EPYC).", "r²SCAN+rVV10 single point on a slab in our DFT code, with a search for lower electronic states, 2 runs (96 to 112 atoms): 273 to 276 s each on 16 vCPUs (AMD EPYC).", "optB88-vdW single point on a slab in our DFT code, with a search for lower electronic states, 2 runs (96 to 112 atoms): 70 to 77 s each on 16 vCPUs (AMD EPYC).", "RPBE single point on a slab in our DFT code, with a search for lower electronic states, 2 runs (96 to 112 atoms): 52 to 53 s each on 16 vCPUs (AMD EPYC).", "rev-vdW-DF2 force constants of an adsorbate by finite differences in our DFT code, 3 runs (112 atoms): 697 to 943 s each on 16 vCPUs (AMD EPYC)."]}